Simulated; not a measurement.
{"material": "amorphous Si₆₆B₂₅Zr₉ oxynitride with 17% N", "family": "silicate glasses and oxynitrides", "design": {"base": "Si", "second": "Zr", "second_percent": 9, "third": "B", "third_percent": 25, "fourth": null, "fourth_percent": 0, "nitrogen": 17}, "nominal_atomic_percent": {"B": 9.16, "N": 10.77, "O": 52.58, "Si": 24.19, "Zr": 3.3}, "method": "One cell of this glass, which learned potentials quenched from the melt and DFT then relaxed. One cell's values scatter about the glass's. Springs kept the hot anions from pairing. So fast a quench leaves more disorder than a real glass has, and the composition may really crystallise or unmix. VASP then calculated the cells in r²SCAN+rVV10 at one k-point, without spin. A cell counts as relaxed if no force is over 0.15 eV/Å. A learned potential proposes how the ions follow a strain or a field, and directions in which it slides are pinned. That can leave one cell's modulus a fifth too high. The moduli are Voigt's averages, an upper bound. Neighbours are counted within 1.32 times the cation's usual distance to its three nearest anions, and their means are over the cations. The mean bond length averages each kind of bond's median. The formation energy is from the elements' crystals and molecules, whose runs had their own cutoff and k-meshes, with no correction. The electrons' responses are plain r²SCAN's. The spectrum is of independent electrons on a finer mesh, with the empty bands raised by HSE06's shift. Tauc's line is fitted where α is 30,000 to 200,000 per cm, and no gap is given where it ends well below the cells' lowest transitions. The index is at 633 nm, from ε∞ in a finite field, with that spectrum's dispersion.", "check_against_measurements": {"summary": "Against measurements on dense films and bulk glasses of oxides and oxynitrides, this method's mean error, and its root-mean-square error in a change, were: density 1% low and 5% (45 cases); Young's modulus 18% low and 21% (29 cases); index 1% high and 3% (34 cases); dielectric constant κ 3% low and 37% (76 cases); Tauc gap 13% low and 23% (31 cases, and 1 with no value). Over amorphous materials of all sorts, they were 1% high and 2% for 50 bond lengths, and 1% high and 13% for 53 coordination numbers. No formation energy or thermal conductivity was compared.", "properties": {"density": {"bar": "met", "least_change_taken_as_resolved": "12%"}, "Young's modulus": {"bar": "missed, with an error in a change of 21% (23% among films), against a bar of 11% and 64% for predicting no change", "least_change_taken_as_resolved": "26%"}, "refractive index": {"bar": "missed, with an error in a change of 4.1% among films, against a bar of 3.5% and 19% for predicting no change", "least_change_taken_as_resolved": "7%"}, "dielectric constant κ": {"bar": "missed, with an error in a change of 37% (45% among films), against a bar of 15% and 90% for predicting no change", "least_change_taken_as_resolved": "57%"}, "Tauc gap": {"bar": "missed, with an error in a change of 23%, against a bar of 9% and 39% for predicting no change", "least_change_taken_as_resolved": "26%"}, "mean bond length": {"bar": "missed, with an error in a change of 2.7% among films, against a bar of 2% and 22% for predicting no change", "least_change_taken_as_resolved": "4%"}, "mean coordination number": {"bar": "missed, with an error in a change of 13% (15% among films), against a bar of 10% and 69% for predicting no change", "least_change_taken_as_resolved": "17%"}}}, "caution": "Some of these results are doubtful; see the notes after them.", "atoms_in_the_cell": {"B": 9, "N": 11, "O": 53, "Si": 25, "Zr": 3}, "density_g_per_cm3": 2.376, "youngs_modulus_gpa": 59.184, "mean_coordination": 3.811, "mean_bond_length_angstrom": 1.644, "formation_energy_ev_per_atom": -2.536, "static_dielectric_constant": 4.398, "refractive_index": 1.568, "tauc_gap_ev": 5.407, "bulk_modulus_gpa": 36.597, "shear_modulus_gpa": 24.05, "electronic_dielectric_constant": 2.416, "hse06_gap_between_levels_at_gamma_ev": 4.858, "failures": [], "structure_from_the_learned_potential": {"cubic_cell_side_angstrom": 11.318, "positions_angstrom": {"B": [[2.784, 10.292, 3.369], [5.329, 6.589, 6.295], [5.673, 2.423, 3.622], [1.68, 11.028, 0.098], [7.249, 9.922, 5.596], [8.535, 0.958, 1.311], [5.034, 6.395, 3.863], [11.216, 0.199, 8.189], [10.731, 0.42, 0.624]], "N": [[3.688, 6.227, 3.398], [5.432, 5.727, 5.107], [6.126, 2.667, 9.935], [5.932, 9.906, 2.068], [6.382, 10.33, 4.771], [1.102, 5.026, 3.761], [8.227, 2.902, 7.738], [2.087, 7.063, 5.417], [3.997, 11.194, 3.144], [0.806, 0.813, 0.524], [2.714, 8.885, 3.454]], "O": [[6.16, 7.668, 6.376], [7.105, 8.185, 0.938], [6.788, 4.386, 0.627], [3.134, 0.044, 6.166], [10.578, 10.513, 8.877], [8.559, 3.99, 2.636], [4.282, 7.864, 1.354], [2.751, 9.097, 7.741], [6.136, 1.185, 3.379], [2.755, 1.859, 2.14], [10.63, 1.408, 7.941], [4.88, 0.176, 9.646], [0.16, 5.687, 10.432], [3.173, 4.5, 5.574], [1.192, 9.57, 5.789], [6.438, 5.458, 9.645], [9.642, 5.909, 3.936], [7.581, 7.731, 8.681], [10.298, 3.422, 4.535], [9.851, 1.272, 1.209], [7.956, 9.433, 6.578], [1.168, 0.009, 7.759], [2.948, 10.945, 0.611], [0.345, 2.819, 2.415], [7.945, 4.142, 5.234], [9.001, 2.221, 9.89], [7.834, 5.494, 7.493], [8.183, 10.964, 1.46], [10.604, 8.202, 10.187], [0.072, 8.187, 3.853], [5.949, 7.229, 3.239], [10.814, 3.932, 8.565], [7.611, 1.952, 1.264], [0.929, 6.196, 7.996], [7.254, 0.544, 8.7], [6.918, 10.188, 10.651], [10.107, 6.747, 1.051], [2.1, 4.35, 9.258], [4.707, 2.718, 4.622], [10.288, 10.539, 0.132], [4.294, 4.447, 10.859], [6.062, 3.469, 2.882], [4.905, 1.313, 0.716], [3.394, 2.192, 10.034], [9.001, 6.062, 9.973], [1.835, 3.465, 0.347], [5.917, 9.614, 8.217], [1.285, 10.022, 10.581], [1.652, 7.054, 1.774], [4.409, 6.384, 7.287], [1.743, 11.113, 3.702], [1.392, 2.477, 4.816], [5.827, 3.748, 6.724]], "Si": [[4.845, 1.589, 10.401], [9.093, 4.432, 4.117], [1.356, 2.267, 1.327], [4.784, 4.199, 5.534], [5.906, 4.278, 10.597], [7.534, 2.09, 9.108], [10.269, 6.71, 10.788], [2.901, 3.675, 10.47], [1.45, 8.467, 4.628], [5.773, 8.185, 1.938], [0.621, 5.022, 9.042], [3.722, 0.644, 1.598], [2.471, 5.623, 4.526], [7.155, 9.863, 0.888], [9.801, 2.678, 8.495], [7.747, 6.149, 8.981], [7.468, 4.074, 6.771], [7.314, 3.439, 1.819], [11.021, 9.746, 10.24], [6.882, 8.543, 7.506], [0.474, 3.475, 3.921], [5.7, 10.913, 3.4], [3.048, 7.505, 2.379], [2.108, 10.33, 6.906], [6.257, 10.741, 9.3]], "Zr": [[2.552, 7.154, 7.362], [2.825, 1.216, 4.617], [11.161, 6.574, 2.749]]}}, "structure_relaxed_by_dft": {"cubic_cell_side_angstrom": 11.319, "positions_angstrom": {"B": [[2.802, 10.29, 3.346], [5.357, 6.566, 6.298], [5.689, 2.414, 3.606], [1.667, 11.042, 0.102], [7.146, 10.058, 5.683], [8.518, 0.994, 1.258], [5.077, 6.344, 3.868], [11.229, 0.182, 8.164], [10.719, 0.468, 0.592]], "N": [[3.72, 6.21, 3.413], [5.457, 5.689, 5.124], [6.102, 2.686, 9.91], [6.04, 9.84, 2.227], [6.174, 10.444, 4.959], [1.118, 5.023, 3.792], [8.22, 2.856, 7.726], [2.147, 7.065, 5.435], [4.012, 11.195, 3.112], [0.803, 0.84, 0.513], [2.749, 8.881, 3.45]], "O": [[6.17, 7.665, 6.365], [7.122, 8.189, 0.917], [6.768, 4.419, 0.609], [3.171, 0.033, 6.154], [10.616, 10.457, 8.818], [8.546, 3.975, 2.633], [4.345, 7.856, 1.382], [2.755, 9.091, 7.751], [6.166, 1.178, 3.358], [2.775, 1.882, 2.107], [10.618, 1.386, 7.963], [4.815, 0.224, 9.549], [0.164, 5.704, 10.402], [3.185, 4.479, 5.586], [1.231, 9.578, 5.772], [6.425, 5.48, 9.623], [9.653, 5.894, 3.917], [7.609, 7.726, 8.643], [10.297, 3.415, 4.536], [9.842, 1.308, 1.204], [7.903, 9.511, 6.602], [1.183, 0.029, 7.721], [2.934, 10.95, 0.618], [0.358, 2.827, 2.43], [7.942, 4.124, 5.228], [8.992, 2.234, 9.902], [7.852, 5.454, 7.497], [8.162, 11.0, 1.373], [10.57, 8.208, 10.21], [0.119, 8.152, 3.863], [6.021, 7.143, 3.243], [10.807, 3.92, 8.561], [7.591, 1.987, 1.203], [0.911, 6.188, 7.944], [7.256, 0.51, 8.766], [6.713, 10.195, 10.715], [10.113, 6.719, 1.055], [2.092, 4.365, 9.244], [4.731, 2.701, 4.618], [10.263, 10.603, 0.065], [4.279, 4.479, 10.842], [6.044, 3.465, 2.851], [4.92, 1.28, 0.678], [3.36, 2.213, 10.066], [8.994, 6.052, 9.975], [1.808, 3.512, 0.355], [5.886, 9.584, 8.239], [1.26, 10.022, 10.604], [1.69, 7.04, 1.795], [4.437, 6.366, 7.298], [1.763, 11.121, 3.678], [1.397, 2.464, 4.832], [5.828, 3.718, 6.745]], "Si": [[4.821, 1.601, 10.372], [9.09, 4.42, 4.11], [1.36, 2.287, 1.325], [4.794, 4.169, 5.549], [5.89, 4.298, 10.573], [7.525, 2.074, 9.118], [10.261, 6.701, 10.79], [2.878, 3.706, 10.477], [1.499, 8.457, 4.633], [5.842, 8.142, 1.98], [0.609, 5.027, 9.008], [3.732, 0.649, 1.583], [2.501, 5.617, 4.538], [7.121, 9.87, 0.914], [9.79, 2.664, 8.494], [7.753, 6.146, 8.966], [7.471, 4.04, 6.768], [7.301, 3.462, 1.79], [11.004, 9.747, 10.223], [6.872, 8.549, 7.498], [0.483, 3.471, 3.939], [5.692, 10.92, 3.467], [3.098, 7.493, 2.393], [2.135, 10.33, 6.902], [6.186, 10.738, 9.308]], "Zr": [[2.582, 7.138, 7.385], [2.841, 1.217, 4.62], [11.195, 6.558, 2.749]]}}, "notes_on_the_results": {"known_limit": "Over the 6 cells of amorphous Si₆₆B₂₅Zr₉ oxynitride with 17% N, 5 of the 55 B atoms have only two neighbours. The learned potential's fast quench often leaves such atoms, so boron's coordination here, and the properties that depend on it, needn't be a real glass's."}, "run_times": ["melt and quench on the learned potential PET-MAD-S 1.6 (with VASP's single points, to correct its pressure), 6 runs (98 to 101 atoms): 3,275 to 4,427 s each on 4 vCPUs (Intel Xeon).", "r²SCAN+rVV10 relaxation in VASP, 6 runs (98 to 101 atoms): 229 to 581 s each on 16 vCPUs (AMD EPYC, Intel Xeon).", "r²SCAN response to a field in VASP, 4 runs (98 to 101 atoms): 1,286 to 1,921 s each on 16 vCPUs (AMD EPYC).", "r²SCAN+rVV10 force constants in VASP, 4 runs (98 to 101 atoms): 516 to 944 s each on 16 vCPUs (AMD EPYC).", "r²SCAN+rVV10 elastic constants in VASP, 6 runs (98 to 101 atoms): 660 to 1,327 s each on 16 vCPUs (AMD EPYC, Intel Xeon).", "HSE06 levels in VASP, 4 runs (98 to 101 atoms): 105 to 268 s each on 16 vCPUs (AMD EPYC, Intel Xeon).", "r²SCAN optical spectrum in VASP, 4 runs (98 to 101 atoms): 507 to 776 s each on 16 vCPUs (AMD EPYC, Intel Xeon).", "r²SCAN response to a field in VASP (again, by damped steps, as the Born charges had missed their sum rule), 2 runs (98 to 101 atoms): 1,745 to 2,702 s each on 16 vCPUs (AMD EPYC)."]}